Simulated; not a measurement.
{"material": "an amorphous solid of 48.0% SiO₂, 52.0% PbO by moles", "nominal_atomic_percent": {"O": 59.68, "Pb": 20.97, "Si": 19.35}, "how_its_cells_were_made": "The learned potential PET-MAD-S 1.6 cooled 6 melts of about 100 atoms (starting temperature 3800 to 4300 K) at 83 to 96 K/ps, with its pressure corrected to DFT's, to 45% of their starting temperature, and then to 300 K in a few ps. VASP, in r²SCAN+rVV10 without spin, then relaxed each glass's atoms and volume at 0 K. Springs kept the hot anions from pairing. So fast a quench leaves more disorder than a real glass has, and the composition may really crystallise or unmix.", "cell": "Number 3 of 6. One cell's values scatter about the glass's.", "atoms_in_the_cell": {"O": 59, "Pb": 21, "Si": 19}, "structure": {"method": "A learned potential's quench, last relaxed in r²SCAN+rVV10 by our DFT code.", "cubic_cell_side_angstrom": 11.684, "positions_angstrom": {"O": [[0.61, 1.37, 4.86], [7.46, 9.8, 5.22], [7.72, 3.43, 8.2], [11.1, 0.74, 2.67], [6.56, 5.81, 8.71], [9.81, 9.99, 7.87], [3.15, 0.45, 8.73], [1.9, 1.54, 2.61], [11.05, 8.96, 3.17], [5.4, 10.55, 9.87], [3.29, 3.36, 9.82], [6.9, 8.43, 9.12], [1.03, 4.69, 10.34], [4.37, 6.29, 5.31], [6.32, 11.29, 3.27], [3.17, 0.53, 0.41], [10.08, 0.62, 9.37], [0.47, 0.35, 0.26], [9.32, 7.91, 1.46], [5.07, 7.6, 7.45], [9.73, 7.93, 5.19], [4.63, 2.12, 7.46], [8.52, 0.47, 7.19], [6.25, 4.53, 4.85], [7.94, 10.93, 9.55], [11.19, 2.77, 6.9], [10.37, 10.41, 1.1], [3.52, 0.03, 6.1], [3.3, 10.62, 3.2], [0.88, 2.18, 9.74], [2.5, 7.18, 7.02], [0.7, 7.8, 5.19], [0.41, 0.19, 7.17], [9.11, 5.34, 9.42], [11.13, 6.28, 3.5], [11.59, 6.46, 7.43], [8.3, 5.66, 3.65], [4.7, 5.4, 2.86], [0.48, 5.75, 1.04], [8.57, 10.03, 2.87], [4.58, 8.0, 0.8], [9.6, 1.28, 0.66], [2.94, 9.15, 10.76], [4.19, 2.44, 1.88], [7.11, 3.49, 2.52], [1.37, 5.25, 5.62], [6.79, 1.0, 0.71], [8.51, 3.2, 4.75], [2.01, 2.99, 0.41], [0.14, 7.2, 10.5], [2.6, 6.55, 11.42], [6.31, 8.65, 2.99], [4.7, 7.25, 9.99], [3.83, 8.87, 5.48], [11.67, 3.37, 3.22], [3.73, 3.77, 4.87], [8.5, 5.61, 6.86], [7.11, 9.47, 11.58], [2.1, 2.15, 6.87]], "Pb": [[4.0, 8.25, 3.08], [7.61, 7.13, 5.4], [9.64, 10.47, 5.68], [10.35, 4.58, 5.53], [4.4, 0.85, 3.98], [8.06, 1.29, 2.58], [10.24, 7.39, 8.97], [7.12, 2.14, 6.48], [5.39, 4.13, 1.17], [3.61, 9.86, 8.72], [1.91, 10.39, 1.01], [9.96, 5.68, 1.62], [3.09, 4.27, 6.99], [1.5, 5.05, 3.08], [6.95, 7.54, 1.0], [5.39, 10.98, 0.89], [0.58, 11.58, 9.47], [10.56, 3.14, 9.08], [4.77, 1.79, 9.77], [2.01, 10.3, 5.1], [8.11, 1.59, 10.74]], "Si": [[7.11, 9.93, 3.67], [1.02, 6.1, 11.23], [0.56, 1.61, 6.48], [9.82, 9.29, 2.12], [6.84, 9.81, 10.02], [2.8, 1.86, 1.27], [1.06, 6.66, 6.37], [1.83, 3.27, 10.48], [11.02, 7.71, 4.26], [7.99, 5.04, 8.3], [3.67, 7.75, 11.18], [3.93, 7.51, 6.3], [9.13, 11.33, 8.44], [10.81, 0.31, 1.1], [3.36, 1.13, 7.25], [5.83, 7.23, 8.84], [7.58, 4.24, 3.9], [4.72, 4.93, 4.41], [0.44, 1.84, 3.32]]}}, "density": {"method": "The volume that VASP's r²SCAN+rVV10 gave after the learned potential's quench.", "known_error": "It was 4% from the measured density (root mean square) in 45 oxide glasses and dense films.", "g_per_cm3": 6.07}, "thermal_conductivity": {"method": "Calculated by the harmonic theory of Allen and Feldman, in r²SCAN+rVV10 without spin, by our plane-wave PAW DFT code. That relaxed the cell's atoms again at its volume, to 0.003 eV/Å, and found its force constants by perturbation theory, at 500 eV and Γ. They were interpolated to 4×4×4 wavevectors, with the long-ranged forces of the Born charges. A mode's diffusivity sums its couplings to the others by the heat flux, and we gave that sum's delta function a Gaussian's standard deviation of 1.1 meV, which is four spacings of the lower half of the modes. The modes have Bose–Einstein statistics, and the structure is frozen at every temperature. Anharmonicity, the long free paths of sound waves, any electrons' heat and a film's interfaces are left out.", "known_error": "It usually reads low, and it failed its check on films. For about 55 bulk oxide glasses at room temperature, it gave a median 0.8 of the measured value, and 0.65 to 1.1 for eight in ten. About a quarter of those were measured as diffusivities, which we multiplied by our own heat capacities. For 19 oxide and nitride films the median was 0.8 too, but that range was 0.5 to 1.6, and it predicted the changes between one laboratory's films no better than assuming none. In–Zn and In–Ga–Zn oxides read 0.45 to 0.75, and no oxide of Hf or Zr could be checked. Other temperatures are nearly unchecked, and the cold values can be much lower still, as Si₃N₄'s was at 100 K.", "at_300_k_w_per_m_k": 0.433, "along_x_y_and_z_at_300_k_w_per_m_k": [0.469, 0.389, 0.441], "by_temperature_w_per_m_k": {"100 K": 0.246, "150 K": 0.319, "200 K": 0.369, "250 K": 0.406, "300 K": 0.433, "400 K": 0.47, "500 K": 0.492, "600 K": 0.507}}, "dielectric_response": {"method": "Perturbation theory in r²SCAN+rVV10 by our DFT code, on a shifted 2×2×2 mesh, with the ions' part from the harmonic modes at Γ. One soft mode can dominate that part in a cell.", "known_error": "These weren't themselves checked against measurements. In 356 oxide cells both constants were a median 2% above those of a method in VASP, whose static constant erred by about 25% against measured oxides. That one was 1.6 to 1.8 times too high for five of nine films with much La or Zr, and only 0.4 to 0.6 of the four highest measured constants, those of Nb₂O₅, SrTa₂O₆, LaLuO₃ and a bismuth borate.", "electronic_dielectric_constant": 3.65, "static_dielectric_constant": 12.7, "mean_born_charges_e": {"O": -2.1, "Pb": 2.86, "Si": 3.35}}, "run_times": ["r²SCAN+rVV10 relaxation, perturbation theory with a field and Allen–Feldman sums in our DFT code (99 atoms): 581 s on 16 vCPUs (AMD EPYC)."]}